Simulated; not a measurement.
{"formula": "Ga2Cr4O9", "space_group": "P-3c1", "property": "electric field gradients and quadrupole couplings", "method": {"name": "r²SCAN+U (U = 1 eV on Cr)", "program": "dft", "known_error": "In our tests on 74 crystals, none a known magnet or with a U, 83 quadrupole couplings lay typically 10% from the measured ones, but small ones can be far off, and in four salts with nearly degenerate d orbitals Fe's Mössbauer splittings were mostly 1.6 to 3 times too large."}, "notes": ["The gradients are for atoms at rest. Vzz is the tensor's principal value of largest size. A coupling is the size of eQVzz/h, for the isotope's tabulated quadrupole moment Q (Stone, IAEA, INDC(NDS)-0833, 2021). A site's number counts its element's sites in the structure's order.", "The gradients are those of the magnetic state, whose order, uneven filling of the orbitals or slight distortion can give a site a gradient or an asymmetry that the structure's symmetry forbids. Where it makes a site's atoms differ, the largest is given. An NQR line leaves out the hyperfine field of that order, which would split it.", "The remaining notes are on the crystal's structure and ground state.", "In our tests on oxides, the gap in r²SCAN with a U missed measured ones by 0.5 eV on average, and was about as often too wide as too narrow.", "r²SCAN+U can choose the wrong magnetic order, or give one to a crystal that really has none."], "structure": {"cell": {"a": 4.985, "c": 13.543}, "sites": [["Ga", "4c", 0, 0, 0.1478], ["Cr", "4d", "1/3", "2/3", 0.0139], ["Cr", "4d", "1/3", "2/3", 0.3167], ["O", "6f", 0.3031, 0, 0.25], ["O", "12g", 0.0284, 0.3601, 0.9165]], "relaxed_in": "r²SCAN+U (U = 1 eV on Cr)", "starting_structure": "a calculated one from the Alexandria database"}, "values": {"sites": {"Ga": {"Vzz_1e21_V_per_m2": 1.29, "asymmetry": 0.0, "Vzz_axis": "along c", "isotope": "69Ga", "quadrupole_coupling_size_MHz": 5.32, "highest_NQR_line_MHz": 2.66}, "Cr1": {"Vzz_1e21_V_per_m2": 0.029, "asymmetry": 0.0, "isotope": "53Cr", "quadrupole_coupling_size_MHz": 0.105, "highest_NQR_line_MHz": 0.052}, "Cr2": {"Vzz_1e21_V_per_m2": 0.109, "asymmetry": 0.0, "isotope": "53Cr", "quadrupole_coupling_size_MHz": 0.395, "highest_NQR_line_MHz": 0.197}, "O1": {"Vzz_1e21_V_per_m2": -4.31, "asymmetry": 0.45, "isotope": "17O", "quadrupole_coupling_size_MHz": 2.67, "highest_NQR_line_MHz": 0.772}, "O2": {"Vzz_1e21_V_per_m2": -4.63, "asymmetry": 0.57, "isotope": "17O", "quadrupole_coupling_size_MHz": 2.87, "highest_NQR_line_MHz": 0.815}}}, "ground_state": {"method": "r²SCAN+U", "program": "dft", "energy_above_hull_meV_per_atom": 17, "magnetic_order": "antiferromagnetic"}, "notes_on_the_results": {"notes": ["By Löwdin's projections, Ga's p orbital along the axis of Vzz holds 0.43 electrons, and the two across it 0.45 each on average. These counts move charge from anions to cations, so they compare only between sites with like neighbours, and to about 0.03 electron. In our tests an imbalance of under 0.2 electron followed the gradient poorly."]}, "run_times": {"this_property": ["r²SCAN+U single point with electric field gradients (30 atoms, 144 k-points, spin-polarised): 38 s on 16 vCPUs (AMD EPYC).", "r²SCAN+U single point (30 atoms, 144 k-points, spin-polarised): 40 s on 16 vCPUs (AMD EPYC).", "Together these used 21 vCPU-minutes."]}}